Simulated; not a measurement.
{"formula": "KP2HS6", "space_group": "C2/c", "property": "spin–orbit splittings at the band edges", "method": {"name": "r²SCAN with spin–orbit coupling", "program": "dft", "known_error": "In our tests on 11 semiconductors with no atom heavier than tellurium, r²SCAN's split-off energies were typically 5% under the measured ones (in Carrier and Wei, arXiv:cond-mat/0403409), while its gaps are usually too narrow, and its spin splittings have had only one test against measurement (Sakano et al., arXiv:1205.3005)."}, "notes": ["The bands, and so the gap, were made self-consistent with spin–orbit coupling, with no atom moved.", "The crystal has an inversion, which with time reversal keeps every level twofold, so no band's spins are split.", "Coordinates of k are in the reciprocal axes of the conventional cell.", "The remaining notes are on the crystal's structure and ground state.", "The gap in r²SCAN+rVV10 is typically 20 to 30% too narrow, by our tests."], "caution": "The crystal's structure or ground state is in some doubt; see the notes after the results.", "values": {"r²SCAN_gap_without_the_coupling_eV": 2.57, "r²SCAN_gap_with_the_coupling_eV": 2.57, "valence_top_at": "Γ", "conduction_bottom_at": "near k = (0.12, 0, −0.4)", "valence_spin_splitting_meV": 0, "valence_spin_splitting_coefficient_α_eV_Å": 0, "conduction_spin_splitting_meV": 0, "conduction_spin_splitting_coefficient_α_eV_Å": 0}, "structure": {"cell": {"a": 12.931, "b": 14.814, "c": 5.592, "beta": 112.31}, "sites": [["K", "4e", 0, 0.1233, 0.25], ["P", "8f", 0.2065, 0.431, 0.9606], ["H", "4e", 0, 0.6646, 0.25], ["S", "8f", 0.1224, 0.3197, 0.9863], ["S", "8f", 0.1312, 0.0793, 0.8618], ["S", "8f", 0.1422, 0.4462, 0.5524]], "relaxed_in": "r²SCAN+rVV10", "starting_structure": "a calculated one from the Alexandria database"}, "ground_state": {"method": "r²SCAN+rVV10", "program": "dft", "energy_above_hull_meV_per_atom": 52, "magnetic_order": "none"}, "notes_on_the_results": {"notes": ["Without the coupling, neither edge is a threefold level that lies clear of the other bands, so no split-off energy is given.", "The remaining notes are on the crystal's structure and ground state.", "The crystal's strongest bonds, judged by their lengths, formed layers before its relaxation, and now form a three-dimensional network."]}, "run_times": {"this_property": ["r²SCAN single point (20 atoms, 24 k-points): 10 s on 4 vCPUs (Intel Xeon).", "r²SCAN single point (20 atoms, 90 k-points): 10 s on 16 vCPUs (Intel Xeon).", "r²SCAN single point with band energies, 2 runs (20 atoms, 24 k-points): 10 s (bands at 57 k-points) and 11 s (bands at 21 k-points) on 16 vCPUs (Intel Xeon).", "r²SCAN single point with band energies (20 atoms, 24 k-points, bands at 10 k-points): 12 s on 4 vCPUs (Intel Xeon).", "r²SCAN+SOC single point with band energies (20 atoms, 24 k-points, with a search for the band edges over many further k-points): 23 s on 16 vCPUs (Intel Xeon).", "Together these used 16 vCPU-minutes."]}}